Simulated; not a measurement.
{"subject": "A step of wet etching: the Si–O bond of SiH(OSiH₃)₂–OSiH₃, attacked in water by HF, with 3 further water molecules", "context": "The cluster is a free molecule that stands for one site of hydrogen silsesquioxane, with no lattice to hold it. The etchant is met in dilute HF. Clusters and etchants are crossed systematically, so this needn't be a workable etch, and one step's rate isn't a film's etch rate.", "cluster_smiles": "[SiH3]O[SiH:1](O[SiH3])[O:2][SiH3]", "etchant_smiles": "[FH:3]", "numbered_atoms": "1 is the centre, 2 leaves it, and 3 or an atom like it attacks. Protons on N, O, S and halogens are free to move, so the names are of the starting forms.", "total_charge": 0, "method": {"search": "A learned potential (OrbMol-v2), with a correction for the solvent that we fitted to DFT, searched at random for the complexes, intermediates and saddles, with protons passing directly or by way of the other molecules. It kept only paths on which the named etchant breaks the named bond, though a water may bind the centre too, and which leave the cluster's other bonds whole. So an attack by another of the molecules, on another bond or on a capping group may be faster. Most of that search ran on a quicker network that we taught to copy the potential, which then refined the lowest. All structures are closed shells, so no path by way of radicals, or of the solid's own electrons and holes, was searched.", "structures_and_vibrations": "B3LYP-D4 in PySCF, in a C-PCM continuum of water with SMD's radii (but at least 2 Å for metals), then converged the lowest candidates, followed each saddle downhill to both its ends by relaxations in short steps, and gave the vibrations, by differences of its forces. Its basis is def2-SVP on H to F, and def2-TZVP on heavier atoms without the main groups' f functions, with diffuse functions on N, chalcogens and halogens. Every structure, vibration and energy here is from DFT or beyond. ", "energies": "Final energies are single points by PySCF, in the def2-TZVPD basis with density fitting, in SMD's continuum of water at 25 °C, with SMD18's radii for Br and I and at least 2 Å for each metal. Elements past Kr have def2's scalar-relativistic core potentials, and there is no other relativity, no spin–orbit coupling and no counterpoise correction. The second continuum is C-PCM, with 1.2 times the van der Waals radii (1.32 Å for H, and at least 2.4 Å for metals) and no surface tensions. The values in a vacuum are on the same structures. There most ions with two or more negative charges don't bind their last electrons, which only the basis holds in. CCSD(T) is a composite estimate of its basis limit in a vacuum, with ωB97M-V's solvation energy added: Hartree–Fock in quadruple zeta, MP2's correlation extrapolated from triple and quadruple zeta (both by PySCF), and Psi4's DLPNO-CCSD(T) less its local MP2 in triple zeta, with its normal cut-offs, but for a tight one on pairs and looser ones on triples. The bases are jun-cc-pV(n+d)Z for H, B to F and Al to Cl, cc-pwCVnZ for the d block, and aug-cc-pwCVnZ less its highest diffuse shell for the heavier p block, with core potentials from Cu on. The d block's outer cores and the heavier p block's d shells are correlated, and other cores are frozen. On 14 small reactions of ours, the local approximation was 0.014 eV (0.6% of their mean size) from canonical CCSD(T) on average, and at most 0.04 eV (3%), and bound every complex a little too weakly.", "charges_and_bond_orders": "Charges, Wiberg's bond orders (both in intrinsic atomic orbitals) and frontier levels are ωB97M-V's in SMD. Atoms are numbered by their lines in that point's own structure, and angles are in degrees.", "free_energies": "A free energy adds to each method's energy the zero-point and thermal terms of a rigid rotor and harmonic oscillator, with Grimme's free-rotor entropy for soft modes, at 1 mol/L. Each state is the lowest arrangement that was found for it, with no symmetry number or entropy of conformers, so values are for one bond. Changes of conformer and of hydrogen bonds, the moves of protons away from an intermediate's centre or within the reactants' and products' complexes, and a metal's uptake of water are all taken to be fast.", "barriers_and_rates": "The barrier is the largest rise in free energy along the path, from the separate reactants, their complex, or any intermediate that is reached before that rise's top. B3LYP-D4, with estimated thermal terms, judges which minima off the path are so reached. But where such a minimum seemed deep enough to raise the barrier, and its way in lay within about 30 kJ/mol of that top, ωB97M-V at 25 °C settles it for all methods. Every method's barrier is along the path that is lowest by ωB97M-V, which needn't be its own lowest. Rates are Eyring's, with no tunnelling or recrossing. The continuum is that of pure water at 25 °C at every temperature, which is a rough stand-in for a hot or concentrated bath, and its own entropy is counted in the energy. Bringing molecules together costs a gas's entropy here, so a barrier from the separate reactants probably grows too fast with temperature, by roughly 15 kJ/mol in 100 K, and these rates give no reliable activation energy."}, "known_errors": "These calculations missed their check against measurements, in every method. On 31 measured rates of molecules in water, ωB97M-V's barriers are 13 kJ/mol (17%) off on average, which is over a hundredfold in rate. It orders 49 of 53 clearly different pairs of molecules' rates rightly, but its differences are about as far off as the measured ones are large. Against 19 etch rates of Si, Ge and their compounds, each taken as one site's barrier, it's 27 kJ/mol (30%) off, and orders only 16 of 21 clear pairs rightly, so it doesn't predict selectivities. Its 22 activation energies are 30 kJ/mol (51%) too low on average. No molecule tested an oxidation, fluoride's attack on Si, or any bond of Si or Ge but Si–O, and nothing tested HfO₂, ZrO₂, a low-k film or any III–V compound but AlN. For Si–O bonds, ωB97M-V's barriers are 13 kJ/mol (19%) too high on average for four methylsiloxanes with H₃O⁺ and OH⁻, but 30 (30%) too low against six etch rates of silica. In our own tests, three new searches in place of the one, with an earlier and less thorough way of following them up, moved 102 barriers by 4 kJ/mol (6%) on average, 13 of them by over 10, and by at most 26. Converging and vibrating the structures again in a triple-zeta basis on every atom moved 21 smaller cases' barriers by 1.2 kJ/mol (1.4%) on average, and by at most 4. The forces leave out the grid's response. Adding it, on a finer grid, moved 34 structures' free energies by 0.3 kJ/mol on average (0.4% of a typical barrier), and by at most 3.", "separate_reactants": {"about": "The zero of every level is the cluster alone at 1 mol/L, and the etchant together with its waters at 1 mol/L, each in the continuum.", "cluster": {"centre": "Si3", "centre's_charge": 1.69, "centre's_neighbours": [{"atoms": "Si3–O6", "group": "O(Si), which leaves", "length_ang": 1.628, "bond_order": 0.73, "charge": -1.02, "hydrogen_bonds_accepted": 0}, {"atoms": "Si3–O2", "group": "O(Si)", "length_ang": 1.627, "bond_order": 0.73, "charge": -1.02, "hydrogen_bonds_accepted": 0, "angle_from_the_leaving_atom": 110}, {"atoms": "Si3–O4", "group": "O(Si)", "length_ang": 1.628, "bond_order": 0.73, "charge": -1.02, "hydrogen_bonds_accepted": 0, "angle_from_the_leaving_atom": 110}, {"atoms": "Si3–H11", "group": "H", "length_ang": 1.463, "bond_order": 0.85, "charge": -0.19, "angle_from_the_leaving_atom": 109}], "highest_filled_eV": -10.949, "lowest_empty_eV": 0.882}, "etchant_with_its_waters": {"molecules": "HF + 3 H₂O", "highest_filled_eV": -11.694}}, "mechanism": "associative: the centre takes a new group, and the bond breaks afterwards", "lowest_path_found": [{"point": "the reactants' complex", "molecules": "Si₄H₁₀O₃ + HF + 3 H₂O", "free_energy_at_25_C_kJ_per_mol": {"ωB97M-V": 39.6, "PBE0-D3(BJ)": 39.5, "r²SCAN-D4": 35.6, "LC-ωPBE-D3(BJ)": 42.0, "ωB97M-V in C-PCM": 43.0}, "energy_without_thermal_terms_by_ωB97M-V_kJ_per_mol": -22.0, "centre": "Si3", "centre's_charge": 1.68, "centre's_neighbours": [{"atoms": "Si3–O6", "group": "O(Si), which leaves", "length_ang": 1.614, "bond_order": 0.76, "charge": -1.01, "hydrogen_bonds_accepted": 0}, {"atoms": "Si3–O2", "group": "O(Si)", "length_ang": 1.641, "bond_order": 0.71, "charge": -1.01, "hydrogen_bonds_accepted": 1, "angle_from_the_leaving_atom": 110}, {"atoms": "Si3–O4", "group": "O(Si)", "length_ang": 1.631, "bond_order": 0.73, "charge": -1.01, "hydrogen_bonds_accepted": 1, "angle_from_the_leaving_atom": 107}, {"atoms": "Si3–H15", "group": "H", "length_ang": 1.468, "bond_order": 0.84, "charge": -0.2, "angle_from_the_leaving_atom": 112}]}, {"point": "saddle 1", "what": "Between the two ends of its descents, Si3–F8 forms and H22 moves from F8 to O10.", "unstable_mode_per_cm": "158i", "that_mode_mostly_changes": ["Si3–F8", "F8–H22"], "free_energy_at_25_C_kJ_per_mol": {"ωB97M-V": 59.9, "PBE0-D3(BJ)": 63.5, "r²SCAN-D4": 53.8, "LC-ωPBE-D3(BJ)": 61.9, "ωB97M-V in C-PCM": 70.8}, "energy_without_thermal_terms_by_ωB97M-V_kJ_per_mol": -6.8, "centre": "Si3", "centre's_charge": 1.64, "centre's_neighbours": [{"atoms": "Si3–O6", "group": "O(Si), which leaves", "length_ang": 1.666, "bond_order": 0.67, "charge": -1.0, "hydrogen_bonds_accepted": 1}, {"atoms": "Si3–O2", "group": "O(Si)", "length_ang": 1.694, "bond_order": 0.62, "charge": -1.03, "hydrogen_bonds_accepted": 0, "angle_from_the_leaving_atom": 98}, {"atoms": "Si3–O4", "group": "O(Si)", "length_ang": 1.649, "bond_order": 0.71, "charge": -1.01, "hydrogen_bonds_accepted": 0, "angle_from_the_leaving_atom": 115}, {"atoms": "Si3–F8", "group": "F", "length_ang": 2.091, "bond_order": 0.25, "charge": -0.6, "hydrogen_bonds_accepted": 1, "angle_from_the_leaving_atom": 83}, {"atoms": "Si3–H15", "group": "H", "length_ang": 1.465, "bond_order": 0.84, "charge": -0.21, "angle_from_the_leaving_atom": 119}], "other_changing_bonds": [{"atoms": "F8–H22", "length_ang": 1.299, "bond_order": 0.28}, {"atoms": "O10–H22", "length_ang": 1.087, "bond_order": 0.55}]}, {"point": "intermediate 1", "what": "an adduct", "molecules": "Si₄H₁₀O₃F⁻ + H₃O⁺ + 2 H₂O", "free_energy_at_25_C_kJ_per_mol": {"ωB97M-V": 51.6, "PBE0-D3(BJ)": 53.5, "r²SCAN-D4": 43.4, "LC-ωPBE-D3(BJ)": 53.2, "ωB97M-V in C-PCM": 58.7}, "energy_without_thermal_terms_by_ωB97M-V_kJ_per_mol": -14.7, "centre": "Si3", "centre's_charge": 1.66, "centre's_neighbours": [{"atoms": "Si3–O6", "group": "O(Si), which leaves", "length_ang": 1.667, "bond_order": 0.68, "charge": -1.01, "hydrogen_bonds_accepted": 0}, {"atoms": "Si3–O2", "group": "O(Si)", "length_ang": 1.682, "bond_order": 0.66, "charge": -1.0, "hydrogen_bonds_accepted": 1, "angle_from_the_leaving_atom": 117}, {"atoms": "Si3–O4", "group": "O(Si)", "length_ang": 1.823, "bond_order": 0.46, "charge": -0.95, "hydrogen_bonds_accepted": 1, "angle_from_the_leaving_atom": 88}, {"atoms": "Si3–F8", "group": "F", "length_ang": 1.746, "bond_order": 0.46, "charge": -0.64, "hydrogen_bonds_accepted": 0, "angle_from_the_leaving_atom": 91}, {"atoms": "Si3–H15", "group": "H", "length_ang": 1.475, "bond_order": 0.82, "charge": -0.23, "angle_from_the_leaving_atom": 124}], "imaginary_modes_counted_as_real_per_cm": ["53i"]}, {"point": "saddle 2", "what": "Between the two ends of its descents, H22 moves from O9 to O6.", "unstable_mode_per_cm": "540i", "that_mode_mostly_changes": ["O9–H22", "O6–H22"], "free_energy_at_25_C_kJ_per_mol": {"ωB97M-V": 46.1, "PBE0-D3(BJ)": 48.7, "r²SCAN-D4": 40.6, "LC-ωPBE-D3(BJ)": 48.0, "ωB97M-V in C-PCM": 52.7}, "energy_without_thermal_terms_by_ωB97M-V_kJ_per_mol": -12.8, "note": "By ωB97M-V, with the thermal terms, it lies under a neighbouring minimum, and so is no barrier from that side.", "centre": "Si3", "centre's_charge": 1.66, "centre's_neighbours": [{"atoms": "Si3–O6", "group": "OH(Si), which leaves", "length_ang": 1.868, "bond_order": 0.42, "charge": -0.91, "hydrogen_bonds_accepted": 0}, {"atoms": "Si3–O2", "group": "O(Si)", "length_ang": 1.663, "bond_order": 0.68, "charge": -1.01, "hydrogen_bonds_accepted": 0, "angle_from_the_leaving_atom": 87}, {"atoms": "Si3–O4", "group": "O(Si)", "length_ang": 1.678, "bond_order": 0.66, "charge": -1.0, "hydrogen_bonds_accepted": 1, "angle_from_the_leaving_atom": 90}, {"atoms": "Si3–F8", "group": "F", "length_ang": 1.728, "bond_order": 0.48, "charge": -0.63, "hydrogen_bonds_accepted": 0, "angle_from_the_leaving_atom": 177}, {"atoms": "Si3–H15", "group": "H", "length_ang": 1.472, "bond_order": 0.83, "charge": -0.22, "angle_from_the_leaving_atom": 88}], "other_changing_bonds": [{"atoms": "O6–H22", "length_ang": 1.188, "bond_order": 0.43}, {"atoms": "O9–H22", "length_ang": 1.228, "bond_order": 0.4}]}, {"point": "intermediate 2", "what": "an adduct", "molecules": "Si₄H₁₁O₃F + 3 H₂O", "free_energy_at_25_C_kJ_per_mol": {"ωB97M-V": 45.3, "PBE0-D3(BJ)": 51.4, "r²SCAN-D4": 44.9, "LC-ωPBE-D3(BJ)": 49.3, "ωB97M-V in C-PCM": 46.8}, "energy_without_thermal_terms_by_ωB97M-V_kJ_per_mol": -22.6, "centre": "Si3", "centre's_charge": 1.68, "centre's_neighbours": [{"atoms": "Si3–O6", "group": "OH(Si), which leaves", "length_ang": 1.955, "bond_order": 0.35, "charge": -0.85, "hydrogen_bonds_accepted": 0}, {"atoms": "Si3–O2", "group": "O(Si)", "length_ang": 1.651, "bond_order": 0.69, "charge": -1.01, "hydrogen_bonds_accepted": 0, "angle_from_the_leaving_atom": 84}, {"atoms": "Si3–O4", "group": "O(Si)", "length_ang": 1.664, "bond_order": 0.68, "charge": -1.0, "hydrogen_bonds_accepted": 1, "angle_from_the_leaving_atom": 88}, {"atoms": "Si3–F8", "group": "F", "length_ang": 1.703, "bond_order": 0.51, "charge": -0.62, "hydrogen_bonds_accepted": 0, "angle_from_the_leaving_atom": 178}, {"atoms": "Si3–H15", "group": "H", "length_ang": 1.467, "bond_order": 0.83, "charge": -0.22, "angle_from_the_leaving_atom": 86}]}, {"point": "saddle 3", "what": "Between the two ends of its descents, Si3–O6 breaks.", "unstable_mode_per_cm": "72i", "that_mode_mostly_changes": ["Si3–O6"], "free_energy_at_25_C_kJ_per_mol": {"ωB97M-V": 46.3, "PBE0-D3(BJ)": 53.1, "r²SCAN-D4": 48.1, "LC-ωPBE-D3(BJ)": 51.7, "ωB97M-V in C-PCM": 48.2}, "energy_without_thermal_terms_by_ωB97M-V_kJ_per_mol": -17.9, "centre": "Si3", "centre's_charge": 1.69, "centre's_neighbours": [{"atoms": "Si3–O6", "group": "OH(Si), which leaves", "length_ang": 2.223, "bond_order": 0.22, "charge": -0.87, "hydrogen_bonds_accepted": 0}, {"atoms": "Si3–O2", "group": "O(Si)", "length_ang": 1.646, "bond_order": 0.69, "charge": -1.01, "hydrogen_bonds_accepted": 1, "angle_from_the_leaving_atom": 83}, {"atoms": "Si3–O4", "group": "O(Si)", "length_ang": 1.631, "bond_order": 0.73, "charge": -1.0, "hydrogen_bonds_accepted": 0, "angle_from_the_leaving_atom": 82}, {"atoms": "Si3–F8", "group": "F", "length_ang": 1.665, "bond_order": 0.55, "charge": -0.61, "hydrogen_bonds_accepted": 0, "angle_from_the_leaving_atom": 177}, {"atoms": "Si3–H15", "group": "H", "length_ang": 1.459, "bond_order": 0.85, "charge": -0.2, "angle_from_the_leaving_atom": 79}]}, {"point": "the products' complex", "molecules": "Si₃H₇O₂F + SiH₄O + 3 H₂O", "free_energy_at_25_C_kJ_per_mol": {"ωB97M-V": 26.1, "PBE0-D3(BJ)": 30.3, "r²SCAN-D4": 26.8, "LC-ωPBE-D3(BJ)": 30.3, "ωB97M-V in C-PCM": 31.7}, "energy_without_thermal_terms_by_ωB97M-V_kJ_per_mol": -35.7, "centre": "Si3", "centre's_charge": 1.74, "centre's_neighbours": [{"atoms": "Si3–O6", "group": "OH(Si), which leaves", "length_ang": 3.045, "bond_order": 0.04, "charge": -0.89, "hydrogen_bonds_accepted": 1}, {"atoms": "Si3–O2", "group": "O(Si)", "length_ang": 1.612, "bond_order": 0.76, "charge": -1.01, "hydrogen_bonds_accepted": 0}, {"atoms": "Si3–O4", "group": "O(Si)", "length_ang": 1.615, "bond_order": 0.75, "charge": -1.01, "hydrogen_bonds_accepted": 0}, {"atoms": "Si3–F8", "group": "F", "length_ang": 1.621, "bond_order": 0.61, "charge": -0.59, "hydrogen_bonds_accepted": 0}, {"atoms": "Si3–H15", "group": "H", "length_ang": 1.459, "bond_order": 0.85, "charge": -0.2}]}], "barrier": {"at_25_C_kJ_per_mol": {"ωB97M-V": 59.9, "PBE0-D3(BJ)": 63.5, "r²SCAN-D4": 53.8, "LC-ωPBE-D3(BJ)": 61.9, "ωB97M-V in C-PCM": 70.8}, "range_over_the_methods_kJ_per_mol": 17.0, "that_range_as_percent_of_ωB97M-V's_barrier": 28, "by_ωB97M-V_it_runs": "from the separate reactants to saddle 1", "its_parts_by_ωB97M-V_kJ_per_mol": {"energy_in_a_vacuum": 13.3, "the_continuum": -20.1, "zero_point_energy": 7.3, "thermal_enthalpy": -2.9, "minus_T_times_entropy": 62.4}, "the_same_rise_by_the_structures'_B3LYP-D4_kJ_per_mol": 69.7}, "rates": [{"celsius": 25, "barrier_by_ωB97M-V_kJ_per_mol": 59.9, "log10_of_the_rate_per_second_with_1_mol_per_L_of_etchant": {"ωB97M-V": 2.3, "PBE0-D3(BJ)": 1.7, "r²SCAN-D4": 3.4, "LC-ωPBE-D3(BJ)": 1.9, "ωB97M-V in C-PCM": 0.4}, "log10_of_the_dilute_rate_constant_from_the_separate_reactants_by_ωB97M-V_L_per_mol_s": 2.3}, {"celsius": 80, "barrier_by_ωB97M-V_kJ_per_mol": 71.2, "log10_of_the_rate_per_second_with_1_mol_per_L_of_etchant": {"ωB97M-V": 2.3, "PBE0-D3(BJ)": 1.8, "r²SCAN-D4": 3.2, "LC-ωPBE-D3(BJ)": 2.0, "ωB97M-V in C-PCM": 0.7}}], "net_reaction": {"about": "That bond's reaction with the neutral reagent, between separate molecules in the continuum with no explicit water, each at 1 mol/L but for water, which is pure. Against eight measured equilibria, ωB97M-V's net reactions are 28 kJ/mol (109%) too favourable for the four in which HF replaces a borate's OH, and 6 (47%) off on average for the rest. Against the NBS tables (Wagman et al., J. Phys. Chem. Ref. Data 11, Suppl. 2, 1982), ωB97M-V in SMD hydrates a lone HF 14 kJ/mol (43%) too weakly, and a water 4 kJ/mol (16%) too strongly, which by itself makes the side with HF too high.", "smiles": "F + [SiH3]O[SiH](O[SiH3])O[SiH3] >> F[SiH](O[SiH3])O[SiH3] + O[SiH3]", "free_energy_at_25_C_kJ_per_mol": {"ωB97M-V": -27.5, "PBE0-D3(BJ)": -24.4, "r²SCAN-D4": -30.1, "LC-ωPBE-D3(BJ)": -22.9, "CCSD(T)": -25.9, "ωB97M-V in C-PCM": -24.7}, "energy_without_thermal_terms_by_ωB97M-V_kJ_per_mol": -21.6}, "other_saddles_or_held_points": {"about": "These are the structures' own B3LYP-D4 energies, with no thermal terms, above the reactants' complex. None is on the paths above.", "list": [{"between": ["intermediate 1", "an adduct"], "is_a_saddle": true, "energy_kJ_per_mol": 21.7, "changing_bonds_ang": ["O–H 1.28", "O–H 1.14"]}, {"between": ["the products' complex", "intermediate 1"], "is_a_saddle": true, "energy_kJ_per_mol": 23.6, "changing_bonds_ang": ["Si–O 1.90", "O–H 1.25", "O–H 1.17"]}]}, "starts_in_the_search": 10566, "series": ["Si(OSiH₃)₂R–OSiH₃, in which what changes is the group R on the centre", "Si–OSiH₃, with OSiH₃ or H on the centre, in which what changes is the number of H groups on the centre", "SiH(OSiH₃)₂–OSiH₃ with each etchant"], "structures_ang": {"the separate cluster": ["Si 1.276 -0.475 -2.249", "O 0.045 0.480 -1.705", "Si -1.075 0.769 -0.561", "O -0.399 1.595 0.669", "Si 0.950 1.862 1.581", "O -1.669 -0.642 -0.009", "Si -1.509 -1.902 1.044", "H 1.302 -1.741 -1.478", "H 2.558 0.246 -2.074", "H 1.051 -0.760 -3.684", "H -2.163 1.560 -1.137", "H 2.108 1.162 0.973", "H 0.714 1.347 2.949", "H 1.207 3.319 1.628", "H -1.102 -3.111 0.291", "H -2.815 -2.134 1.702", "H -0.480 -1.574 2.061"], "the reactants' complex": ["Si -0.781 -3.139 -0.966", "O -0.171 -1.707 -0.374", "Si 1.248 -1.016 0.077", "O 1.493 0.313 -0.836", "Si 1.775 0.794 -2.401", "O 1.141 -0.519 1.609", "Si 0.664 -0.743 3.173", "F -1.559 1.380 2.097", "O 0.424 2.701 0.593", "O -1.371 2.370 -1.503", "O -2.194 0.310 0.030", "H -1.835 -3.605 -0.039", "H 0.313 -4.132 -1.053", "H -1.354 -2.882 -2.306", "H 2.340 -1.980 -0.103", "H 0.663 0.343 -3.267", "H 3.048 0.195 -2.869", "H 1.872 2.268 -2.395", "H 1.599 -1.697 3.817", "H 0.727 0.557 3.873", "H -0.706 -1.302 3.212", "H -1.846 0.894 1.240", "H 0.966 1.950 0.290", "H -0.174 2.307 1.260", "H -2.016 3.089 -1.575", "H -0.734 2.657 -0.806", "H -1.965 1.016 -0.635", "H -1.568 -0.421 -0.142"], "saddle 1": ["Si -2.748 1.486 1.424", "O -2.129 1.204 -0.063", "Si -1.265 -0.003 -0.878", "O 0.024 0.908 -1.357", "Si 0.499 2.461 -1.073", "O -0.972 -0.995 0.429", "Si -0.791 -2.634 0.617", "F -0.275 -1.512 -1.934", "O 3.000 -0.251 0.146", "O 2.108 -1.413 -1.910", "O 1.088 0.154 2.011", "H -3.485 2.773 1.382", "H -3.686 0.409 1.834", "H -1.676 1.586 2.448", "H -2.284 -0.389 -1.857", "H -0.426 3.424 -1.718", "H 0.569 2.750 0.380", "H 1.850 2.613 -1.663", "H 0.598 -3.062 0.335", "H -1.090 -2.911 2.043", "H -1.747 -3.378 -0.234", "H 1.023 -1.461 -1.914", "H 2.308 -0.058 0.835", "H 3.392 0.606 -0.085", "H 2.451 -0.926 -1.052", "H 2.456 -2.322 -1.891", "H 0.930 1.095 2.187", "H 0.277 -0.154 1.557"], "intermediate 1": ["Si -0.592 2.940 0.274", "O -0.152 1.340 0.209", "Si 0.099 0.239 1.456", "O 0.743 -0.986 0.270", "Si 0.021 -2.423 -0.148", "O -1.142 -0.818 1.798", "Si -2.528 -0.785 2.684", "F -0.501 1.387 2.627", "O 2.010 -0.048 -3.210", "O -0.495 0.518 -2.429", "O 2.821 -0.339 -0.828", "H 0.346 3.725 1.109", "H -1.977 3.107 0.773", "H -0.524 3.436 -1.121", "H 1.400 0.227 2.153", "H 0.901 -3.016 -1.187", "H -0.056 -3.364 0.993", "H -1.325 -2.224 -0.732", "H -2.240 -0.667 4.134", "H -3.406 0.335 2.265", "H -3.229 -2.068 2.434", "H 2.366 0.736 -3.658", "H 1.055 0.162 -3.014", "H 3.477 -1.055 -0.764", "H -0.386 0.708 -1.469", "H -1.151 -0.194 -2.481", "H 2.576 -0.215 -1.830", "H 1.889 -0.658 -0.311"], "saddle 2": ["Si -2.108 -3.241 0.027", "O -1.216 -1.900 -0.314", "Si 0.364 -1.405 -0.166", "O 0.768 -0.678 1.292", "Si 1.042 -1.353 2.785", "O -0.201 0.240 -0.847", "Si -1.787 0.772 -0.848", "F 0.871 -2.961 0.388", "O 1.595 1.755 -1.398", "O 2.137 1.795 1.205", "O 0.507 3.986 -2.387", "H -1.655 -4.401 -0.778", "H -3.513 -2.923 -0.324", "H -2.031 -3.582 1.468", "H 1.360 -1.440 -1.248", "H -0.067 -2.257 3.168", "H 1.104 -0.220 3.739", "H 2.328 -2.086 2.822", "H -1.713 2.212 -1.199", "H -2.399 0.631 0.491", "H -2.599 0.075 -1.868", "H 0.663 0.991 -1.163", "H 1.223 2.602 -1.778", "H 1.916 1.958 -0.475", "H 1.590 0.983 1.292", "H 1.663 2.474 1.709", "H -0.451 3.900 -2.245", "H 0.606 4.074 -3.348"], "intermediate 2": ["Si -2.232 -3.004 -0.095", "O -1.300 -1.733 -0.584", "Si 0.301 -1.380 -0.781", "O 1.105 -0.751 0.534", "Si 2.265 -1.398 1.534", "O -0.353 0.425 -1.148", "Si -1.969 0.909 -1.149", "F 0.832 -2.975 -0.505", "O 1.462 2.137 -1.576", "O 0.081 1.462 1.962", "O 0.972 3.642 0.588", "H -2.105 -4.141 -1.038", "H -3.633 -2.527 -0.078", "H -1.839 -3.444 1.266", "H 0.934 -1.307 -2.102", "H 1.689 -2.462 2.389", "H 2.744 -0.286 2.385", "H 3.392 -1.940 0.741", "H -1.925 2.351 -1.484", "H -2.569 0.724 0.187", "H -2.726 0.178 -2.184", "H 0.377 1.131 -1.356", "H 1.314 2.649 -2.386", "H 1.353 2.780 -0.821", "H 0.333 0.702 1.397", "H -0.875 1.377 2.096", "H 0.627 2.900 1.146", "H 1.746 3.981 1.063"], "saddle 3": ["Si -2.503 -0.544 1.600", "O -1.298 0.158 0.699", "Si -0.747 1.681 0.411", "O -0.243 1.934 -1.119", "Si -0.778 2.209 -2.655", "O 1.249 0.716 0.561", "Si 2.399 0.720 -0.644", "F -2.216 2.464 0.354", "O 1.269 -1.134 2.390", "O 0.760 -3.274 0.806", "O -0.510 -1.841 -1.167", "H -2.608 0.143 2.909", "H -2.132 -1.963 1.790", "H -3.793 -0.452 0.879", "H -0.161 2.449 1.504", "H -1.444 3.530 -2.737", "H -1.730 1.146 -3.055", "H 0.406 2.187 -3.543", "H 3.597 0.019 -0.119", "H 1.920 0.013 -1.855", "H 2.739 2.119 -0.979", "H 2.126 -1.248 2.829", "H 0.072 -1.524 -1.875", "H 1.127 -1.967 1.866", "H 1.566 -3.687 0.461", "H 1.297 0.012 1.288", "H -0.713 -1.049 -0.631", "H 0.349 -2.817 0.031"], "the products' complex": ["Si -1.006 2.003 -1.708", "O -0.040 0.682 -1.922", "Si 1.369 -0.097 -1.995", "O 2.449 0.448 -0.926", "Si 2.810 1.086 0.553", "O 0.276 -1.124 0.655", "Si 1.069 -2.409 1.331", "F 2.013 0.249 -3.442", "O -2.100 -1.556 -0.709", "O -3.308 0.335 0.881", "O -0.908 0.710 2.122", "H -2.402 1.593 -1.973", "H -0.870 2.498 -0.321", "H -0.601 3.065 -2.660", "H 1.200 -1.546 -1.980", "H 1.670 1.890 1.050", "H 3.115 -0.006 1.504", "H 4.003 1.948 0.387", "H 1.463 -2.099 2.727", "H 2.273 -2.689 0.514", "H 0.197 -3.611 1.325", "H -2.979 -0.369 0.269", "H -0.561 1.577 1.859", "H -2.010 -1.281 -1.634", "H -3.966 -0.103 1.443", "H -1.202 -1.438 -0.323", "H -0.136 -0.421 1.244", "H -1.818 0.663 1.730"]}, "run_times": ["search by a learned potential (OrbMol-v2) plus a model of solvation (28 atoms): 855 s on 32 vCPUs (AMD EPYC).", "convergence of saddles, with the descents to their ends, by B3LYP-D4 in C-PCM water, in PySCF, 5 runs (28 atoms): 293 to 809 s each on 8 vCPUs (AMD EPYC, Intel Xeon).", "relaxation of the lowest candidates by B3LYP-D4 in C-PCM water, in PySCF, 5 runs (17 to 28 atoms): 175 to 535 s each on 8 vCPUs (AMD EPYC, Intel Xeon).", "vibrations by B3LYP-D4 in C-PCM water, in PySCF, 7 runs (28 atoms): 418 to 685 s each on 32 vCPUs (AMD EPYC).", "def2-TZVPD single points in PySCF, in four functionals in SMD water, and in ωB97M-V also in C-PCM and a vacuum, 14 runs (2 to 28 atoms): 11 to 1,332 s each on 4 vCPUs (AMD EPYC, Intel Xeon).", "search by a learned potential (OrbMol-v2) plus a model of solvation, 3 runs (11 to 17 atoms): 126 to 238 s each on 16 vCPUs (AMD EPYC).", "vibrations by B3LYP-D4 in C-PCM water, in PySCF, 2 runs (13 to 17 atoms): 113 to 191 s each on 16 vCPUs (AMD EPYC, Intel Xeon).", "relaxation of the lowest candidates by B3LYP-D4 in C-PCM water, in PySCF, 4 runs (2 to 13 atoms): 12 to 241 s each on 4 vCPUs (AMD EPYC).", "vibrations by B3LYP-D4 in C-PCM water, in PySCF, 3 runs (2 to 11 atoms): 7 to 113 s each on 4 vCPUs (AMD EPYC).", "search by a learned potential (OrbMol-v2) plus a model of solvation, 2 runs (2 to 6 atoms): 11 to 18 s each on 4 vCPUs (AMD EPYC)."]}